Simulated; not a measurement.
{"formula": "NiAgIn4", "space_group": "P4/mmm", "property": "relaxed structure and formation energy", "method": {"name": "r²SCAN", "program": "dft", "known_error": "On alloys and other crystals with few anions or none in our tests, it missed measured formation enthalpies by 0.05 eV per atom and volumes by 1.5% on average. Its competing phases and elements may have used one too. Put on one zero, their energies agreed within 0.13 meV per atom in nine of ten, but about one magnetic run in fifty ended in another state."}, "notes": ["A learned potential took the relaxation's first steps, and DFT finished it. No distortion of lower symmetry was looked for, except any that an order of spins or orbitals brings, so the crystal may be unstable against one.", "The hull is built from a list of measured and predicted phases of these elements, in the same method. Most of those were relaxed by a learned potential and then loosely by DFT, which in a few left the potential's cell as it was.", "In our tests the cohesive energies of 22 transition metals missed by 0.4 eV per atom on average, and a compound carries its elements' errors in proportion.", "The states at the Fermi level are averaged over about 0.1 eV.", "The formation energy is relative to ferromagnetic fcc Ni, fcc Ag and tetragonal In.", "Our list of phases has no other structure of this formula, so none was compared."], "structure": {"cell": {"a": 4.442, "c": 6.573}, "sites": [["Ni", "1a", 0, 0, 0], ["Ag", "1d", 0.5, 0.5, 0.5], ["In", "4i", 0, 0.5, 0.2293]], "relaxed_in": "r²SCAN", "before_relaxation": {"source": "a calculated one from the Alexandria database", "space_group": "P4/mmm", "cell": {"a": 4.539, "c": 6.635}, "sites": [["Ni", "1a", 0, 0, 0], ["Ag", "1d", 0.5, 0.5, 0.5], ["In", "4i", 0, 0.5, 0.2293]]}}, "values": {"formation_energy_eV_per_atom": -0.122, "energy_above_hull_meV_per_atom": 9, "cohesive_energy_eV_per_atom": 2.97, "band_gap_eV": 0.0, "states_at_fermi_level_per_eV_per_atom": 0.36, "unenhanced_sommerfeld_coefficient_mJ_per_K2_per_mol_of_atoms": 0.84, "density_g_per_cm3": 8.01, "volume_Å3_per_atom": 21.61, "magnetic_order": "none", "dimensions_of_bonding": 3, "is_polar": false, "nearest_neighbours_Å": {"Ni–In": 2.68, "Ag–In": 2.85}, "neighbours": {"Ni": "8 In at 2.68 Å [cube]", "Ag": "8 In at 2.85 Å [cube]", "In": "2 Ni at 2.68 Å, 2 Ag at 2.85 Å and 5 In (1 at 3.01 and 4 at 3.14 Å)"}, "lowest_mixture_of_other_formulas": [{"formula": "AgIn2", "space_group": "Fm-3m", "share_of_atoms": 0.5, "formation_energy_eV_per_atom": -0.066, "structure_is_by_analogy": true}, {"formula": "Ni3In7", "space_group": "Im-3m", "share_of_atoms": 0.333, "formation_energy_eV_per_atom": -0.183, "structure_is_from": "the Materials Project"}, {"formula": "Ni2In3", "space_group": "P-3m1", "share_of_atoms": 0.167, "formation_energy_eV_per_atom": -0.223, "structure_is_from": "the Materials Project"}], "energy_above_that_mixture_meV_per_atom": 9}, "notes_on_the_results": {"notes": ["The AgIn₂ in the mixture lies 19 meV per atom below a measured form, which is in space group I4/mcm (COD 1509415).", "The relaxed crystal is itself among the listed phases, one from Alexandria.", "No lower state came from starting with parallel or opposed spins."]}, "run_times": {"relaxation_and_ground_state": ["The learned potential PET-OMat, first guess at the structure, which DFT may not use (6 atoms): 11 s on 4 vCPUs (AMD EPYC).", "r²SCAN single point, 10 runs: from 7 s (6 atoms, 256 k-points, light settings) to 29 s (12 atoms, 128 k-points, spin-polarised, light settings) on 4 vCPUs (AMD EPYC), summing to 2.6 min.", "r²SCAN relaxation (6 atoms, 294 k-points, 5 steps): 15 s on 4 vCPUs (AMD EPYC).", "r²SCAN single point with band energies (6 atoms, 384 k-points, bands at 179 k-points): 20 s on 4 vCPUs (AMD EPYC).", "Together these used 13 vCPU-minutes."]}}